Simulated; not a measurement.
{"formula": "La2MgCrO6", "space_group": "C2/m", "property": "band gap and magnetic moments under pressure", "method": {"name": "r²SCAN+U (U = 1 eV on Cr), from cells of slightly less and more volume with the shape and atoms relaxed, at 0 K", "program": "dft", "known_error": "In our tests of r²SCAN on nine mostly stiff crystals without moments, the gap's dE/d ln V was on average 1.0 eV from the measured one and its dE/dP 7 meV per GPa, though a soft crystal's error per GPa can be many times that, and those tests say nothing of a magnet's slopes."}, "notes": ["The remaining notes are on the crystal's structure and ground state.", "r²SCAN+U can choose the wrong magnetic order, or give one to a crystal that really has none."], "caution": "Some of these results are doubtful; see the notes after them.", "structure": {"cell": {"a": 9.568, "b": 5.434, "c": 5.515, "beta": 124.71}, "sites": [["La", "4i", 0.2502, 0, 0.7461], ["Mg", "2a", 0, 0, 0], ["Cr", "2d", 0, 0.5, 0.5], ["O", "4i", 0.2559, 0, 0.1812], ["O", "8j", 0.0397, 0.2575, 0.301]], "relaxed_in": "r²SCAN+U (U = 1 eV on Cr)", "starting_structure": "a calculated one from the Alexandria database"}, "values": {"gap_slope_with_pressure_meV_per_GPa": -4.0, "gap_slope_with_log_volume_eV": 0.66, "least_direct_gap_slope_with_log_volume_eV": 0.66, "log_moment_slope_with_log_volume": 0.32, "hydrostatic_bulk_modulus_GPa": 165}, "ground_state": {"method": "r²SCAN+U", "program": "dft", "energy_above_hull_meV_per_atom": 0, "band_gap_eV": 0.74, "magnetic_order": "antiferromagnetic"}, "notes_on_the_results": {"notes": ["With 2% less and more volume (steps of 0.02 in ln V), and the shape and atoms relaxed, in the same magnetic order, the pressure changes by +3.46 and −3.15 GPa, which is a bulk modulus of 165 GPa. Each 1% of volume changes a by 0.33%, b by 0.33% and c by 0.28%, and the angles too.", "The r²SCAN+U gap changes by −14 meV when squeezed and by +12 meV when stretched, so dE/d ln V is 0.66 eV and dE/dP is −4.0 meV per GPa.", "The gap stays direct, so the least direct gap has nearly the same slope.", "The integral of the spin density's size, which is 0.23 μB per atom, changes by −0.63% when squeezed and by +0.66% when stretched, so d ln m/d ln V is 0.32.", "Its elastic constants didn't settle whether the structure is mechanically stable, and these results are for it with its symmetry kept.", "A slope of under 1 eV in the volume is within the method's error, so even its sign is unsure.", "The remaining notes are on the crystal's structure and ground state.", "In our tests on oxides of tetravalent or pentavalent Cr, so narrow a gap in r²SCAN with a U was typically a quarter of HSE06's. So it may be several times too narrow, though the only one that we could set against measurement was too wide."]}, "run_times": {"this_property": ["r²SCAN+U relaxation in a fixed cell, 7 runs (20 atoms, 160 k-points, spin-polarised): from 26 s (1 step) to 99 s (5 steps) on 16 vCPUs (AMD EPYC), summing to 6.4 min.", "r²SCAN+U single point with band energies, 3 runs (20 atoms, 160 k-points, spin-polarised): from 23 s (bands at 47 k-points) to 31 s (bands at 67 k-points) on 16 vCPUs (AMD EPYC), summing to 84 s.", "Together these used 2.1 vCPU-hours."]}}